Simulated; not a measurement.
{"formula": "Ag6Au5Zn", "space_group": "Immm", "property": "Mössbauer parameters", "of": {"nucleus": "197Au"}, "method": {"name": "r²SCAN", "program": "dft", "known_error": "Those of linear gold(I) were 11 to 38% too small, and those of square-planar gold(III) up to 1.9 mm/s off, most of all where the measured one is near zero."}, "notes": ["Spin–orbit coupling is left out, which can move the gradients at and beside Au. In our tests it moved some heavy elements' by next to nothing, and Bi's in Bi₂Se₃ by over half."], "caution": "Some of these results are doubtful; see the notes after them.", "values": {"sites": {"Au1": {"isomer_shift_mm_per_s": null, "quadrupole_splitting_mm_per_s": 0.48, "Vzz_1e21_V_per_m2": 4.51, "asymmetry": 0.29, "Vzz_axis": "along b"}, "Au2": {"isomer_shift_mm_per_s": null, "quadrupole_splitting_mm_per_s": 0.39, "Vzz_1e21_V_per_m2": 3.46, "asymmetry": 0.58, "Vzz_axis": "along b"}, "Au3": {"isomer_shift_mm_per_s": null, "quadrupole_splitting_mm_per_s": -0.1, "Vzz_1e21_V_per_m2": -0.96, "asymmetry": 0.14, "Vzz_axis": "along b"}}}, "structure": {"cell": {"a": 4.027, "b": 8.385, "c": 12.163}, "sites": [["Ag", "4g", 0, 0.2483, 0], ["Ag", "8l", 0, 0.2497, 0.3338], ["Au", "2b", 0, 0.5, 0.5], ["Au", "4i", 0, 0, 0.1697], ["Au", "4j", 0.5, 0, 0.3432], ["Zn", "2c", 0.5, 0.5, 0]], "relaxed_in": "r²SCAN", "starting_structure": "a calculated one from the Alexandria database"}, "ground_state": {"method": "r²SCAN", "program": "dft", "energy_above_hull_meV_per_atom": 18, "magnetic_order": "none"}, "notes_on_the_results": {"notes": ["The parameters are for atoms at rest. Velocities are for the γ ray of 77.3 keV. The splitting has the sign of eQVzz, for the ground level's tabulated quadrupole moment Q of +547 mb (Stone, IAEA, INDC(NDS)-0833, 2021). A site's number counts its element's sites in the structure's order.", "At Au1 the isomer shift comes out as +0.84 mm/s.", "At Au1, a coarser mesh of k-points changes the quadrupole splitting by 0.06 mm/s.", "At Au2 the isomer shift comes out as +0.74 mm/s.", "At Au2, a coarser mesh of k-points changes the quadrupole splitting by 0.04 mm/s.", "At Au3 the isomer shift comes out as +1.33 mm/s.", "At Au3, a coarser mesh of k-points changes the quadrupole splitting by 0.02 mm/s.", "By Löwdin's projections in the DFT code, Au1's d orbitals hold 9.80 electrons, and dxy + dx²−y² − (dxz + dyz)/2 − dz² is −0.01, with z along the axis of Vzz; Au2's d orbitals hold 9.80 electrons, and dxy + dx²−y² − (dxz + dyz)/2 − dz² is −0.01, with z along the axis of Vzz; Au3's d orbitals hold 9.80 electrons, and dxy + dx²−y² − (dxz + dyz)/2 − dz² is −0.01, with z along the axis of Vzz. These counts move charge from anions to cations, so they compare only between sites with like neighbours, and to about 0.03 electron. A positive imbalance makes Vzz more positive, but uneven p orbitals, which aren't counted, often outweigh it.", "The isomer shift is against a source in Pt, from the density at the nucleus by a straight line that is fitted to the measured shifts of 12 sites. It misses those by nearly a fifth of their range, so the shift isn't given as a value."]}, "run_times": {"this_property": ["r²SCAN single point with electric field gradients (12 atoms, 1,080 k-points): 82 s on 4 vCPUs (Intel Xeon).", "r²SCAN single point with electric field gradients on a coarser k-mesh as a check (12 atoms, 432 k-points): 44 s on 4 vCPUs (Intel Xeon).", "r²SCAN single point (12 atoms, 432 k-points): 55 s on 4 vCPUs (AMD EPYC).", "Together these used 12 vCPU-minutes."]}}